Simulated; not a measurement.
{"formula": "Ga4B6O15", "space_group": "R3", "property": "Pockels effect", "method": {"name": "r²SCAN perturbation theory for χ⁽²⁾, the Raman tensors, the Born charges and the vibrations at Γ, in a clamped cell at 0 K and at low optical frequency", "program": "The DFT code, with our own scripts for combining those by Veithen, Gonze and Ghosez's formula", "known_error": "In our tests on ten bulk crystals with gaps over 1.5 eV in r²SCAN, a main entry was typically 16% from the measured one and 0.6 to 1.3 times it, but three or four times off against films of AlN and GaN, and other entries were rougher."}, "notes": ["r is in Voigt's notation, with x along a and z along c. Symmetry gives the entries that aren't listed, and all change sign in the inverted crystal.", "Each largest value is over all polarisations of the light and directions of the field. The field's sense, which isn't given, is the one that makes r positive, and its parts' signs follow that.", "A field E changes the refractive index n by −n³rE/2.", "The remaining notes are on the crystal's structure and ground state.", "The gap in r²SCAN is typically 20 to 30% too narrow, by our tests."], "values": {"largest_r_pm_per_V": 0.99, "largest_n3r_pm_per_V": 4.49, "largest_n3r_over_the_permittivity_along_the_field_pm_per_V": 0.74, "of_the_largest_r": {"light_polarised": "at θ = 65° from z and φ = 20° from x", "field": "at θ = 61° from z and φ = 19° from x", "electrons_part_pm_per_V": 0.65, "ions_part_pm_per_V": 0.34, "clamped_permittivity_along_the_field": 6.16, "vibrations_that_give_most": [{"frequency_cm-1": 359, "part_pm_per_V": 0.19, "kinetic_energy": "63% on O and 30% on Ga"}, {"frequency_cm-1": 349, "part_pm_per_V": -0.17, "kinetic_energy": "72% on O and 21% on B"}, {"frequency_cm-1": 278, "part_pm_per_V": 0.17, "kinetic_energy": "71% on O and 22% on Ga"}]}, "of_the_largest_n3r_over_the_permittivity": {"light_polarised": "at θ = 56° from z and φ = 20° from x", "field": "at θ = 78° from z and φ = 19° from x", "refractive_index": 1.664, "r_pm_per_V": 0.97, "electrons_part_pm_per_V": 0.63, "ions_part_pm_per_V": 0.34, "clamped_permittivity_along_the_field": 6.01, "vibrations_that_give_most": [{"frequency_cm-1": 359, "part_pm_per_V": 0.21, "kinetic_energy": "63% on O and 30% on Ga"}, {"frequency_cm-1": 278, "part_pm_per_V": 0.19, "kinetic_energy": "71% on O and 22% on Ga"}]}, "r_pm_per_V": {"r33": -0.87, "r13": 0.77, "r51": 0.75, "r22": -0.31, "r11": 0.18, "r41": 0.01}, "electrons_parts_pm_per_V": {"r33": -0.56, "r13": 0.58, "r51": 0.54, "r22": -0.05, "r11": 0.2, "r41": 0.0}, "ions_parts_pm_per_V": {"r33": -0.31, "r13": 0.19, "r51": 0.21, "r22": -0.26, "r11": -0.02, "r41": 0.01}, "refractive_indices_for_light_polarised": {"across c": 1.645, "along c": 1.707}}, "structure": {"cell": {"a": 11.854, "c": 6.572}, "sites": [["Ga", "3a", 0, 0, 0], ["Ga", "9b", 0.0283, 0.7707, 0.0593], ["B", "9b", 0.1832, 0.0448, 0.3174], ["B", "9b", 0.1953, 0.725, 0.3241], ["O", "9b", 0.0538, 0.1528, 0.1888], ["O", "9b", 0.0717, 0.6842, 0.2629], ["O", "9b", 0.1542, 0.1201, 0.8558], ["O", "9b", 0.1614, 0.0337, 0.5264], ["O", "9b", 0.1779, 0.7968, 0.9006]], "relaxed_in": "r²SCAN", "starting_structure": "a guess, made by putting other elements into another crystal's structure, and relaxing or resizing it with learned potentials"}, "ground_state": {"method": "r²SCAN", "program": "dft", "energy_above_hull_meV_per_atom": 29, "magnetic_order": "none"}, "notes_on_the_results": {"notes": ["The electrons' response keeps r²SCAN's own gap, which is about 5.4 eV on its k-mesh, though a mesh can miss the band edges. The cell is clamped, as above its acoustic resonances, so the part that a piezoelectric strain adds is left out.", "The product n³r is largest for about the same light and field as r."]}, "run_times": {"this_property": ["r²SCAN DFPT Raman tensors and χ⁽²⁾ with their ground state (25 atoms, 3×3×3 k-mesh, further k-points of its own for the field's response): 58 s on 16 vCPUs (Intel Xeon).", "r²SCAN DFPT Γ-point phonons, permittivity and Born charges with their ground state (25 atoms, 32 k-points, further k-points of its own for the field's response): 28 s on 16 vCPUs (AMD EPYC).", "Together these used 23 vCPU-minutes."]}}